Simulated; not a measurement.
{"material": "amorphous SiO₂/largely crystalline HfO₂ with an oxide layer of 75% Pr and 25% Sr", "family": "dipole layers between amorphous silica and largely crystalline hafnia", "design": {"dopant": "Sr", "codopant": "Pr", "share": 75}, "added_cations_1e14_per_cm2": {"Pr": 5.44, "Sr": 1.81}, "method": "Learned potentials made this structure. NEP89 quenched the two films, and PET-MAD relaxed them, and then, with every mass set to 25 u, melted the middle of the stack at 5000 K, held it at 3200 K for 4.5 ps, cooled it to 1400 K in 9 ps and then to 100 K, and relaxed it. r²SCAN in our DFT code at 500 eV (PAW, Γ point, dipole correction) then relaxed it for up to 12 steps, towards 0.12 eV/Å. Atoms tagged 0 stayed where the potentials put them, and those tagged 2 moved as one body. The undoped stacks' and crystalline oxides' values were calculated beforehand in our DFT code, with the same PAW files. A threshold shift is the vacuum step of a blank, which is the same stack with a layer of HfO₂, less this stack's. The learned potential is poor for open 4f shells, so it melted La in place of Pr, and only the DFT relaxation tells the two apart. There Pr is trivalent, with its 4f electrons held in the core, so their levels are left out of the gap.", "check_against_measurements": "This method missed its check: for six elements, differences between mean shifts were 0.32 V off, where 0.25 was allowed and predicting no change gives 0.44. That supports a large change's direction, and not its size. The other quantities are unchecked. No measured shift was compared for Pr. Measured with Sr alone, in other stacks: the most negative of five caps of unknown dose (Kirsch et al., Applied Physics Letters, 2008), whose shifts were 0.25 to 0.6 V in size (Sivasubramani et al., VLSI Symposium 2007).", "limits": "There is no silicon channel, gate metal or fixed charge, and the layer was put at the interface by hand. The potentials have no explicit long-range electrostatics. PET-MAD's energies favour large dipoles more than r²SCAN's do, so it probably exaggerates differences between layers. The slab's free faces can set its gap. The melt's height is fixed by an assumed volume for each oxide, which the added thickness mostly repeats.", "note": "This is one small glass. Its step scatters from glass to glass by 0.6 to 1.2 V, depending on the layer, so only the mean of many is a prediction. A state's shares are as our DFT code divides it among the atoms, and another division would give other shares.", "caution": "Some of these results are doubtful; see the notes after them.", "zero_of_the_shifts": "The blank only adds HfO₂ to HfO₂, which should shift nothing, yet its vacuum step lies 0.26 ± 0.05 V from that of the stack with no layer, for an unknown cause. So the zero of these shifts is unsure by about that much, and those from the blank were mostly more negative than the measured ones.", "threshold_shift_of_all_cells_V": {"mean": -0.801, "standard_error": 0.067, "cells": 128, "mean_from_the_stack_with_no_layer": -0.536}, "r2SCAN": {"vacuum_step_hafnia_less_silica_eV": -0.218, "slab_gap_eV": 3.993, "highest_filled_state_shares": {"Si": 0.0, "O": 0.95, "Hf": 0.04, "Pr": 0.01, "Sr": 0.01}, "lowest_empty_state_shares": {"Si": 0.0, "O": 0.45, "Hf": 0.52, "Pr": 0.03, "Sr": 0.0}, "threshold_shift_V": -0.178, "largest_force_left_eV_per_angstrom": 0.052, "dopants": {"Pr": {"effective_coordination_number": 6.1, "oxygen_bond_angstrom": 2.455, "share_of_its_oxygens_on_Si": 0.34, "share_of_its_oxygens_on_Hf": 0.79}, "Sr": {"effective_coordination_number": 5.86, "oxygen_bond_angstrom": 2.544, "share_of_its_oxygens_on_Si": 0.29, "share_of_its_oxygens_on_Hf": 0.79}}, "Si_O_Si_bridges": 43, "oxygens_on_one_Si": 10, "O_O_bonds": 0}, "structure_from_the_learned_potentials": {"cell_angstrom": [10.5, 10.5, 30.0], "elements": "Si O O Si Si Si Si O O Si Si O Si O O O O O O Si O O Si O O O O Si O Si O Si O O O O O O Si O O O Si O Si O Si Si O Si O Si Si O O Si O O O O O O O Si O Si O O O O O O O O O O Hf O O O O O O Hf Hf O Hf Hf Hf Hf O Hf O O Hf Hf Hf O O O O O O Hf Hf O O O O O O O Hf O O Hf O O O O O Hf O Hf O O O O O O O Hf O Hf O Hf Hf O O O Hf O Hf Hf O O O Pr O O Sr O Sr O Pr Pr Pr O O Pr O Pr O", "tags": "1110011111001010100011011001101010001010101110000111001010011011011101011112112112111111121112112111212211211121221112212111221212211211211122111111111111111111111", "positions_angstrom": [[0.229, 0.205, 13.56], [5.133, 5.049, 10.092], [5.514, 8.459, 11.288], [3.596, 3.694, 6.426], [5.059, 10.08, 8.246], [7.814, 3.636, 12.369], [4.279, 9.498, 10.923], [9.882, 0.343, 12.152], [1.251, 1.408, 13.942], [2.483, 8.62, 13.025], [6.963, 6.134, 8.014], [6.933, 4.547, 8.304], [9.453, 9.837, 10.922], [4.485, 0.013, 5.036], [6.84, 4.734, 13.053], [4.47, 0.942, 7.55], [7.848, 9.506, 10.677], [0.477, 1.61, 7.693], [4.698, 9.013, 7.098], [1.615, 8.083, 6.885], [7.497, 2.201, 13.142], [10.443, 5.886, 9.157], [4.222, 6.594, 6.379], [0.826, 4.72, 11.472], [7.842, 3.606, 10.726], [10.227, 4.294, 7.035], [6.672, 10.283, 8.413], [7.009, 8.1, 10.598], [4.45, 0.58, 11.115], [5.058, 1.201, 6.033], [9.335, 3.793, 12.901], [3.952, 9.093, 5.635], [10.036, 10.44, 9.544], [4.401, 7.62, 5.098], [2.312, 8.982, 5.676], [0.42, 6.954, 6.813], [2.873, 9.016, 11.508], [8.428, 6.353, 7.311], [3.82, 4.385, 9.464], [5.656, 6.439, 7.122], [5.243, 7.038, 14.009], [4.059, 3.789, 7.974], [4.716, 2.133, 10.853], [3.474, 3.066, 10.426], [7.161, 3.23, 9.276], [4.502, 2.638, 5.582], [7.608, 0.792, 7.514], [0.862, 3.185, 7.51], [8.03, 2.126, 8.385], [8.994, 7.555, 12.479], [9.966, 8.373, 11.418], [1.127, 5.048, 9.913], [9.959, 5.845, 7.552], [2.048, 3.235, 6.41], [6.457, 10.229, 15.989], [10.395, 0.1, 7.947], [6.889, 7.306, 9.191], [1.39, 3.783, 8.937], [3.802, 5.15, 5.778], [4.158, 9.398, 9.349], [5.103, 2.621, 12.356], [8.996, 0.065, 7.085], [0.791, 4.533, 14.31], [5.964, 1.719, 13.458], [0.916, 9.347, 7.686], [0.044, 4.867, 12.893], [5.868, 2.338, 9.737], [7.71, 7.021, 11.588], [6.688, 1.162, 6.198], [2.692, 5.555, 9.887], [2.917, 7.122, 7.294], [8.348, 8.4, 13.672], [4.049, 1.516, 20.98], [1.844, 3.538, 20.182], [9.848, 2.826, 19.783], [6.897, 0.345, 24.964], [5.587, 1.494, 16.747], [2.646, 7.026, 13.162], [8.827, 6.122, 23.324], [9.802, 4.025, 17.34], [3.652, 0.956, 16.294], [10.091, 4.081, 22.583], [10.401, 6.593, 17.809], [3.745, 4.83, 18.149], [3.472, 6.597, 15.101], [7.234, 5.179, 19.105], [5.759, 8.644, 17.572], [6.051, 6.318, 20.204], [0.361, 2.432, 21.57], [5.425, 5.922, 23.834], [9.247, 7.632, 21.245], [5.753, 2.314, 21.955], [3.614, 7.903, 21.395], [3.737, 9.513, 23.792], [2.768, 7.815, 19.61], [10.428, 6.031, 22.051], [7.764, 7.7, 22.618], [4.43, 4.894, 20.186], [8.94, 6.11, 15.498], [7.031, 3.064, 16.924], [6.809, 4.923, 24.808], [4.598, 5.658, 16.601], [0.529, 7.622, 23.088], [5.657, 9.964, 23.774], [9.662, 7.873, 19.185], [6.696, 8.12, 20.922], [7.571, 2.788, 22.874], [6.491, 5.951, 22.134], [8.563, 1.286, 18.046], [0.953, 8.229, 20.318], [2.149, 2.585, 22.709], [9.429, 9.907, 20.185], [2.901, 0.656, 22.536], [6.223, 7.992, 23.944], [1.626, 7.109, 15.753], [5.547, 9.011, 14.54], [6.74, 2.433, 20.11], [6.542, 0.377, 22.157], [4.783, 4.208, 22.811], [6.678, 7.719, 15.972], [3.67, 6.653, 24.336], [3.09, 4.24, 21.693], [4.825, 7.31, 18.847], [10.273, 0.643, 18.775], [8.706, 9.379, 23.235], [10.05, 0.913, 22.679], [1.145, 1.263, 17.477], [9.062, 2.509, 24.913], [7.738, 8.351, 18.331], [1.998, 5.748, 22.301], [4.617, 1.399, 23.36], [0.576, 4.56, 18.857], [2.253, 5.967, 19.028], [8.339, 1.037, 23.794], [1.235, 0.821, 20.555], [10.365, 9.378, 21.96], [8.463, 4.164, 24.009], [10.074, 5.663, 20.108], [2.803, 9.375, 18.418], [4.253, 8.411, 16.177], [2.62, 7.78, 23.092], [1.616, 9.712, 22.84], [7.936, 3.28, 18.758], [0.239, 5.617, 16.079], [9.822, 0.046, 14.904], [3.697, 4.781, 14.235], [5.396, 0.053, 18.288], [4.668, 5.61, 12.217], [3.555, 9.324, 14.022], [5.424, 2.324, 14.858], [7.133, 10.389, 19.938], [4.369, 2.96, 17.829], [9.186, 2.235, 15.665], [10.352, 9.33, 17.792], [2.731, 2.858, 15.084], [2.042, 9.705, 16.227], [3.109, 1.206, 18.895], [1.071, 9.267, 13.519], [5.884, 0.129, 13.365], [6.749, 5.399, 15.424], [1.957, 4.389, 17.066], [8.824, 8.604, 15.927], [9.945, 6.352, 12.962]]}, "structure_after_r2SCAN": {"cell_angstrom": [10.5, 10.5, 30.0], "elements": "Si O O Si Si Si Si O O Si Si O Si O O O O O O Si O O Si O O O O Si O Si O Si O O O O O O Si O O O Si O Si O Si Si O Si O Si Si O O Si O O O O O O O Si O Si O O O O O O O O O O Hf O O O O O O Hf Hf O Hf Hf Hf Hf O Hf O O Hf Hf Hf O O O O O O Hf Hf O O O O O O O Hf O O Hf O O O O O Hf O Hf O O O O O O O Hf O Hf O Hf Hf O O O Hf O Hf Hf O O O Pr O O Sr O Sr O Pr Pr Pr O O Pr O Pr O", "tags": "1110011111001010100011011001101010001010101110000111001010011011011101011112112112111111121112112111212211211121221112212111221212211211211122111111111111111111111", "positions_angstrom": [[0.622, 0.102, 13.581], [5.166, 5.185, 10.059], [5.662, 8.599, 11.258], [3.596, 3.694, 6.426], [5.059, 10.08, 8.246], [8.107, 3.522, 12.257], [4.371, 9.561, 10.94], [10.308, 0.244, 12.145], [1.67, 1.262, 14.061], [2.796, 8.427, 13.065], [6.963, 6.134, 8.014], [6.933, 4.547, 8.304], [9.649, 9.792, 10.968], [4.485, 0.013, 5.036], [7.206, 4.593, 13.068], [4.47, 0.942, 7.55], [8.03, 9.502, 10.697], [0.477, 1.61, 7.693], [4.698, 9.013, 7.098], [1.615, 8.083, 6.885], [7.676, 2.013, 12.7], [10.443, 5.899, 9.145], [4.222, 6.594, 6.379], [0.935, 4.81, 11.437], [8.065, 3.69, 10.624], [10.227, 4.294, 7.035], [6.672, 10.283, 8.413], [7.101, 8.151, 10.554], [4.466, 0.657, 11.106], [5.058, 1.201, 6.033], [9.621, 3.591, 12.849], [3.952, 9.093, 5.635], [10.133, 10.416, 9.559], [4.401, 7.62, 5.098], [2.312, 8.982, 5.676], [0.42, 6.954, 6.813], [3.016, 9.039, 11.592], [8.428, 6.353, 7.311], [3.871, 4.483, 9.448], [5.656, 6.439, 7.122], [5.748, 6.909, 13.992], [4.059, 3.789, 7.974], [4.762, 2.207, 10.888], [3.56, 3.199, 10.488], [7.236, 3.261, 9.273], [4.502, 2.638, 5.582], [7.608, 0.792, 7.514], [0.862, 3.185, 7.51], [8.03, 2.126, 8.385], [8.988, 7.486, 12.48], [10.05, 8.298, 11.514], [1.17, 5.09, 9.862], [9.959, 5.845, 7.552], [2.048, 3.235, 6.41], [7.045, 10.21, 15.898], [10.395, 0.1, 7.947], [6.936, 7.354, 9.154], [1.39, 3.783, 8.937], [3.802, 5.15, 5.778], [4.168, 9.435, 9.373], [5.189, 2.64, 12.41], [8.996, 0.065, 7.085], [1.003, 4.541, 14.261], [6.219, 1.692, 13.349], [0.916, 9.347, 7.686], [0.188, 4.828, 12.876], [5.949, 2.421, 9.819], [7.725, 7.013, 11.54], [6.688, 1.162, 6.198], [2.702, 5.623, 9.735], [2.917, 7.122, 7.294], [8.289, 8.349, 13.669], [4.748, 1.594, 20.91], [2.53, 3.657, 20.121], [10.516, 2.953, 19.73], [7.6, 0.467, 24.901], [6.212, 1.511, 16.632], [3.034, 6.836, 13.085], [9.53, 6.244, 23.261], [10.373, 4.118, 17.322], [4.294, 0.91, 16.212], [10.794, 4.203, 22.519], [11.003, 6.687, 17.77], [4.341, 4.848, 18.114], [3.994, 6.638, 15.098], [7.892, 5.274, 19.032], [6.345, 8.731, 17.528], [6.733, 6.419, 20.146], [1.049, 2.556, 21.504], [6.128, 6.044, 23.77], [9.949, 7.765, 21.198], [6.459, 2.434, 21.893], [4.318, 8.0, 21.333], [4.44, 9.635, 23.729], [3.445, 7.879, 19.562], [11.13, 6.155, 22.001], [8.467, 7.822, 22.554], [5.096, 4.984, 20.113], [9.474, 6.236, 15.539], [7.634, 3.141, 16.844], [7.512, 5.045, 24.744], [5.174, 5.712, 16.604], [1.232, 7.744, 23.024], [6.36, 10.086, 23.71], [10.331, 7.988, 19.146], [7.403, 8.224, 20.845], [8.274, 2.91, 22.811], [7.187, 6.065, 22.064], [9.257, 1.392, 17.984], [1.635, 8.328, 20.257], [2.852, 2.707, 22.645], [10.12, 10.032, 20.114], [3.604, 0.778, 22.473], [6.926, 8.114, 23.881], [2.148, 7.169, 15.712], [6.172, 8.898, 14.452], [7.421, 2.547, 20.046], [7.246, 0.499, 22.093], [5.486, 4.33, 22.747], [7.204, 7.688, 16.006], [4.374, 6.775, 24.272], [3.782, 4.352, 21.653], [5.483, 7.421, 18.838], [10.971, 0.738, 18.687], [9.409, 9.501, 23.172], [10.753, 1.035, 22.616], [1.811, 1.408, 17.338], [9.765, 2.631, 24.85], [8.399, 8.488, 18.248], [2.701, 5.87, 22.238], [5.32, 1.521, 23.297], [1.203, 4.653, 18.824], [2.893, 6.06, 18.958], [9.042, 1.159, 23.731], [1.913, 0.95, 20.441], [11.066, 9.502, 21.904], [9.166, 4.286, 23.946], [10.738, 5.788, 20.069], [3.464, 9.442, 18.377], [4.851, 8.426, 16.177], [3.324, 7.902, 23.028], [2.319, 9.834, 22.777], [8.595, 3.381, 18.661], [0.762, 5.682, 16.049], [10.074, 0.024, 14.812], [4.058, 4.739, 14.382], [6.039, 0.174, 18.237], [5.05, 5.391, 12.325], [3.956, 8.954, 14.073], [5.996, 2.38, 14.79], [7.81, 10.495, 19.866], [4.9, 2.978, 17.67], [9.888, 2.266, 15.627], [11.022, 9.427, 17.693], [3.189, 2.795, 15.284], [2.668, 9.682, 16.172], [3.803, 1.218, 18.829], [1.415, 9.121, 13.654], [6.005, 0.113, 13.361], [7.271, 5.408, 15.406], [2.518, 4.458, 17.03], [9.328, 8.617, 15.955], [9.847, 6.206, 12.947]]}, "notes_on_the_results": {"known_limit": "Where our DFT code holds a lanthanide's 4f shell in the core, it uses pslibrary's PAW files with an added f projector. That projector was set by agreement with VASP, so a repeat in VASP isn't wholly independent. "}, "run_times": ["melt and quench of 2 cells with the learned potential PET-MAD, 64 runs (163 atoms): 2,326 to 5,967 s each on 4 vCPUs (AMD EPYC, Intel Xeon).", "r²SCAN relaxation in our DFT code, 128 runs (163 atoms): 181 to 1,067 s each on 16 vCPUs (AMD EPYC, Intel Xeon).", "HSE06 single point in our DFT code, 4 runs (163 atoms): 485 to 1,467 s each on 16 vCPUs (AMD EPYC, Intel Xeon)."]}